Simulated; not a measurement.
{"formula": "CaIn2Ga2", "space_group": "I4/mmm", "property": "plasma frequency and Fermi velocity", "method": {"name": "r²SCAN", "program": "The DFT code and BoltzTraP2 26.3.1", "known_error": "In our tests on 28 metals, its plasma frequencies missed the measured ones by 13% in the median and were mostly too high, most of all in the magnets Fe and FeSn, at 1.7 and 2.6 times the measured."}, "notes": ["BoltzTraP2 interpolated the bands from 8395 irreducible k-points. The sums over the Fermi surface are at 300 K, without spin–orbit coupling. The plasma frequency is Drude's, unscreened. All electrons are taken to have one mean free path λ, which isn't calculated. Correlations that make electrons heavier are left out."], "values": {"plasma_frequency_eV": 4.83, "rms_fermi_velocity_1e5_m_per_s": 9.36, "resistivity_times_mean_free_path_1e-16_ohm_m2": 21.3, "lowest_plasma_frequency_eV": 3.28, "highest_plasma_frequency_eV": 5.45, "resistivity_times_mean_free_path_along_best_axis_1e-16_ohm_m2": 17.6, "resistivity_times_mean_free_path_along_worst_axis_1e-16_ohm_m2": 36.8}, "structure": {"cell": {"a": 4.595, "c": 11.231}, "sites": [["Ca", "2a", 0, 0, 0], ["In", "4d", 0, 0.5, 0.25], ["Ga", "4e", 0, 0, 0.392]], "relaxed_in": "r²SCAN", "starting_structure": "a calculated one from the Alexandria database"}, "ground_state": {"method": "r²SCAN", "program": "dft", "energy_above_hull_meV_per_atom": 40, "magnetic_order": "none"}, "notes_on_the_results": {"notes": ["The plasma frequency is 5.45 eV in the ab plane and 3.28 along c, with a root mean square of 4.83. On their own k-mesh, these sums have 0.24 states per eV and atom at the Fermi level.", "The resistivity times λ is 17.6 × 10⁻¹⁶ Ω m² in the ab plane and 36.8 along c, with a harmonic mean of 21.3."]}, "run_times": {"this_property": ["r²SCAN single point with band energies, 7 runs (5 atoms, 400 k-points): from 16 s (bands at 66 k-points) to 43 s (bands at 320 k-points) on 4 vCPUs (Intel Xeon), summing to 3.8 min.", "r²SCAN single point with band energies, 6 runs (5 atoms, 400 k-points): from 6 s (bands at 399 k-points) to 34 s (bands at 2,767 k-points) on 16 vCPUs, summing to 1.8 min.", "BoltzTraP2, band interpolation and Boltzmann transport, 5 runs (5 atoms, 4 bands): from 8 s (399 irreducible k-points) to 63 s (2,767 irreducible k-points) on 4 vCPUs (AMD EPYC), summing to 1.7 min.", "BoltzTraP2, band interpolation and Boltzmann transport (5 atoms, 4 bands, 8,395 irreducible k-points): 6.2 min on 32 vCPUs (AMD EPYC).", "Together these used 4.2 vCPU-hours."]}}